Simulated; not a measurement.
{"formula": "Rb2NpO2Cl4", "space_group": "C2/m", "property": "electric field gradients and quadrupole couplings", "method": {"name": "r²SCAN+U (U = 1 eV on Np)", "program": "dft", "known_error": "In our tests on 74 crystals, none a known magnet or with a U, 83 quadrupole couplings lay typically 10% from the measured ones, but small ones can be far off, and in four salts with nearly degenerate d orbitals Fe's Mössbauer splittings were mostly 1.6 to 3 times too large."}, "notes": ["The gradients are for atoms at rest. Vzz is the tensor's principal value of largest size. A coupling is the size of eQVzz/h, for the isotope's tabulated quadrupole moment Q (Stone, IAEA, INDC(NDS)-0833, 2021).", "Spin–orbit coupling is left out, which can move the gradients at and beside Np. In our tests it moved some heavy elements' by next to nothing, and Bi's in Bi₂Se₃ by over half.", "The gradients are those of the magnetic state, whose order, uneven filling of the orbitals or slight distortion can give a site a gradient or an asymmetry that the structure's symmetry forbids. Where it makes a site's atoms differ, the largest is given. An NQR line leaves out the hyperfine field of that order, which would split it.", "The remaining notes are on the crystal's structure and ground state.", "The ground state's moments on neptunium are the spins alone, without the orbital moments that spin–orbit coupling brings. The real moments on neptunium, and their order, may be quite different, or they may vanish.", "With spin–orbit coupling a gap in r²SCAN+U is usually too narrow, so it needn't be nearer the real one than the gap without.", "r²SCAN+U can choose the wrong magnetic order, or give one to a crystal that really has none."], "caution": "Some of these results are doubtful; see the notes after them.", "structure": {"cell": {"a": 11.501, "b": 7.557, "c": 5.614, "beta": 99.39}, "sites": [["Rb", "4i", 0.3362, 0, 0.6865], ["Np", "2a", 0, 0, 0], ["O", "4i", 0.1188, 0, 0.2397], ["Cl", "8j", 0.1054, 0.2566, 0.7887]], "relaxed_in": "r²SCAN+U (U = 1 eV on Np)", "starting_structure": "a calculated one, made by putting other elements into a structure from the Materials Project or the Crystallography Open Database and relaxing it with the learned potential PET-OMat"}, "values": {"sites": {"Rb": {"Vzz_1e21_V_per_m2": -1.35, "asymmetry": 0.76, "isotope": "87Rb", "quadrupole_coupling_size_MHz": 4.35, "highest_NQR_line_MHz": 2.37}, "Np": {"Vzz_1e21_V_per_m2": null}, "O": {"Vzz_1e21_V_per_m2": 2.17, "asymmetry": 0.15, "isotope": "17O", "quadrupole_coupling_size_MHz": 1.34, "highest_NQR_line_MHz": 0.401}, "Cl": {"Vzz_1e21_V_per_m2": -6.4, "asymmetry": 0.83, "Vzz_axis": "at 88° to its shortest bond (to Np)", "isotope": "35Cl", "quadrupole_coupling_size_MHz": 12.6, "highest_NQR_line_MHz": 7.01}}}, "ground_state": {"method": "r²SCAN+U", "program": "dft", "energy_above_hull_meV_per_atom": 0, "magnetic_order": "ferromagnetic", "kind_of_order_is_decided_in_this_method": false}, "notes_on_the_results": {"notes": ["In 10²¹ V/m², Vzz comes out as +85.3 (asymmetry 0.14) at Np. That isn't given as a value, since the f shell may be partly filled, and this calculation can't be relied on for which of its orbitals are filled.", "By Löwdin's projections, Cl's p orbital along the axis of Vzz holds 1.91 electrons, and the two across it 1.80 each on average. These counts move charge from anions to cations, so they compare only between sites with like neighbours, and to about 0.03 electron. In our tests an imbalance of under 0.2 electron followed the gradient poorly.", "Where the asymmetry is near 1, Vzz's sign and axis say little.", "The remaining notes are on the crystal's structure and ground state.", "The magnetic order is undecided, since the lowest states are too close to rank with confidence.", "The gap depends on the order: in r²SCAN+U and on the same k-points, another state, with opposed spins and no net moment, has a gap that is 0.07 eV wider.", "The electrons with a U may settle in several states, and this is the lowest that a search found in this cell."]}, "run_times": {"this_property": ["r²SCAN+U single point with electric field gradients (9 atoms, 180 k-points, spin-polarised): 9 s on 16 vCPUs (AMD EPYC).", "r²SCAN+U single point (9 atoms, 180 k-points, spin-polarised): 30 s on 16 vCPUs (Intel Xeon).", "Together these used 10 vCPU-minutes."]}}